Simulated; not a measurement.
{"formula": "SrZrO3", "space_group": "P4/mbm", "property": "electronic permittivity and Born charges", "method": {"name": "HSE06 perturbation theory, with the ions held, on the structure from r²SCAN", "program": "dft", "known_error": "In our tests of HSE06 on 19 crystals without moments, the electronic permittivity was typically 2% from the measured one, and at worst 35% too low."}, "notes": ["The indices and the reflectance, at normal incidence, hold well below the gap and above the vibrations, and the polarisability is by Clausius and Mossotti's relation. A single permittivity is a mean over directions, and the single index and the reflectance follow from the mean electronic permittivity. The principal indices are listed lowest first, and the birefringence is their spread.", "Tensors have x along a and y in the plane of a and b, and a Born tensor is that of the atom at its site's listed position, with a row for each direction of the field. An element's sites are numbered in the structure's order.", "The structure's stability wasn't tested in HSE06.", "The remaining notes are on the crystal's structure and ground state.", "The gap in r²SCAN is typically 20 to 30% too narrow, by our tests."], "values": {"electronic_permittivity": 4.02, "refractive_index": 2.0, "principal_refractive_indices": [2.0, 2.0, 2.014], "birefringence": 0.015, "reflectance_below_the_gap": 0.112, "electronic_polarisability_Å3_per_formula_unit": 8.36, "electronic_permittivity_tensor": [[4.0, 0, 0], [0, 4.0, 0], [0, 0, 4.06]], "born_charges_e": [{"site": "Sr", "mean": 2.54, "tensor": [[2.46, 0.19, 0], [0.19, 2.46, 0], [0, 0, 2.69]]}, {"site": "Zr", "mean": 5.76, "tensor": [[5.75, -0.38, 0], [0.38, 5.75, 0], [0, 0, 5.78]]}, {"site": "O1", "mean": -2.75, "tensor": [[-1.81, 0.04, 0], [-0.04, -1.81, 0], [0, 0, -4.62]]}, {"site": "O2", "mean": -2.77, "tensor": [[-3.2, 1.32, 0], [1.32, -3.2, 0], [0, 0, -1.92]]}]}, "structure": {"cell": {"a": 5.775, "c": 4.185}, "sites": [["Sr", "2c", 0, 0.5, 0.5], ["Zr", "2a", 0, 0, 0], ["O", "2b", 0, 0, 0.5], ["O", "4g", 0.1941, 0.6941, 0]], "relaxed_in": "r²SCAN", "starting_structure": "a calculated one from the Materials Project"}, "ground_state": {"method": "r²SCAN", "program": "dft", "energy_above_hull_meV_per_atom": 17, "magnetic_order": "none"}, "notes_on_the_results": {"notes": ["The remaining notes are on the crystal's structure and ground state.", "The crystal lies 17 meV per atom above another structure of this formula, a measured one (COD 1528398) in space group Pnma."]}, "run_times": {"this_property": ["HSE06 single point (10 atoms, 16 k-points): 5 s on 16 vCPUs (Intel Xeon).", "HSE06 DFPT permittivity and Born charges with their ground state (10 atoms, 16 k-points, further k-points of its own for the field's response): 61 s on 16 vCPUs (Intel Xeon).", "Together these used 18 vCPU-minutes."]}}